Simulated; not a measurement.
{"formula": "SrCo2P2N", "space_group": "I4/mmm", "property": "plasma frequency and Fermi velocity", "method": {"name": "r²SCAN", "program": "The DFT code and BoltzTraP2 26.3.1", "known_error": "In our tests on 28 metals, its plasma frequencies missed the measured ones by 13% in the median and were mostly too high, most of all in the magnets Fe and FeSn, at 1.7 and 2.6 times the measured."}, "notes": ["BoltzTraP2 interpolated the bands from 244 irreducible k-points. The sums over the Fermi surface are at 300 K, without spin–orbit coupling. The plasma frequency is Drude's, unscreened. All electrons are taken to have one mean free path λ, which isn't calculated. Correlations that make electrons heavier are left out.", "These are the figures of the magnetic order that is given, and can change much with that order."], "caution": "The crystal's structure or ground state is in some doubt; see the notes after the results.", "structure": {"cell": {"a": 3.762, "c": 11.327}, "sites": [["Sr", "2a", 0, 0, 0], ["Co", "4d", 0, 0.5, 0.25], ["P", "4e", 0, 0, 0.3492], ["N", "2b", 0, 0, 0.5]], "relaxed_in": "r²SCAN", "starting_structure": "a calculated one, made by putting other elements into a structure from the Materials Project or the Crystallography Open Database and relaxing it with the learned potential PET-OMat"}, "values": {"plasma_frequency_eV": 3.31, "rms_fermi_velocity_1e5_m_per_s": 4.06, "resistivity_times_mean_free_path_1e-16_ohm_m2": 19.6, "lowest_plasma_frequency_eV": 3.01, "highest_plasma_frequency_eV": 3.45, "resistivity_times_mean_free_path_along_best_axis_1e-16_ohm_m2": 17.8, "resistivity_times_mean_free_path_along_worst_axis_1e-16_ohm_m2": 24.4, "spin_polarisation_of_current_percent": 13}, "ground_state": {"method": "r²SCAN", "program": "dft", "energy_above_hull_meV_per_atom": 39, "magnetic_order": "ferromagnetic", "kind_of_order_is_decided_in_this_method": false}, "notes_on_the_results": {"notes": ["The plasma frequency is 3.45 eV in the ab plane and 3.01 along c, with a root mean square of 3.31.", "The resistivity times λ is 17.8 × 10⁻¹⁶ Ω m² in the ab plane and 24.4 along c, with a harmonic mean of 19.6.", "The mean plasma frequency is 2.49 eV for the majority spin and 2.19 eV for the minority spin, which add in squares. In these sums the two spins have 0.25 and 0.09 states per eV and atom, with root-mean-square velocities of 3.58 and 5.11 × 10⁵ m/s. With one relaxation time, the current's spin polarisation is 13%, in favour of the majority spin.", "The remaining notes are on the crystal's structure and ground state.", "The magnetic order is undecided, since the lowest states are too close to rank with confidence. DFT often gives a metal weak moments that the real one lacks, so this one's may not be real."]}, "run_times": {"this_property": ["r²SCAN single point with band energies (6 atoms, 1,200 k-points, bands at 89 k-points, spin-polarised): 21 s on 4 vCPUs (AMD EPYC).", "r²SCAN single point with band energies, 2 runs (6 atoms, 1,200 k-points, spin-polarised): 11 s (bands at 244 k-points) and 15 s (bands at 320 k-points) on 16 vCPUs (AMD EPYC).", "BoltzTraP2, band interpolation and Boltzmann transport, 2 runs (6 atoms, 8 bands): 5 s (89 irreducible k-points) and 5 s (244 irreducible k-points) on 4 vCPUs (AMD EPYC).", "Together these used 9.0 vCPU-minutes."]}}